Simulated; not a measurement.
{"formula": "PtZn2Ga", "space_group": "C2/m", "property": "electric field gradients and quadrupole couplings", "method": {"name": "r²SCAN", "program": "dft", "known_error": "These runs use's own PAW data, which differ from the ground state's."}, "notes": ["The gradients are for atoms at rest. Vzz is the tensor's principal value of largest size. A coupling is the size of eQVzz/h, for the isotope's tabulated quadrupole moment Q (Stone, IAEA, INDC(NDS)-0833, 2021). A site's number counts its element's sites in the structure's order.", "Spin–orbit coupling is left out, which can move the gradients at and beside Pt. In our tests it moved some heavy elements' by next to nothing, and Bi's in Bi₂Se₃ by over half.", "We haven't compared a gradient at Pt with measurement, so the known error doesn't cover it."], "caution": "Some of these results are doubtful; see the notes after them.", "structure": {"cell": {"a": 9.296, "b": 4.24, "c": 7.756, "beta": 125.74}, "sites": [["Pt", "4i", 0.3238, 0, 0.287], ["Zn", "2a", 0, 0, 0], ["Zn", "2c", 0, 0, 0.5], ["Zn", "4i", 0.3527, 0, 0.6394], ["Ga", "4i", 0.3153, 0, 0.9501]], "relaxed_in": "r²SCAN", "starting_structure": "a calculated one from the Alexandria database"}, "values": {"sites": {"Pt": {"Vzz_1e21_V_per_m2": -6.22, "asymmetry": 0.19, "Vzz_axis": "at 46° to its shortest bond (to Zn)"}, "Zn1": {"Vzz_1e21_V_per_m2": -12.2, "asymmetry": 0.9, "isotope": "67Zn", "quadrupole_coupling_size_MHz": 35.9, "highest_NQR_line_MHz": 9.65}, "Zn2": {"Vzz_1e21_V_per_m2": 10.6, "asymmetry": 0.71, "isotope": "67Zn", "quadrupole_coupling_size_MHz": 31.4, "highest_NQR_line_MHz": 8.71}, "Zn3": {"Vzz_1e21_V_per_m2": -3.82, "asymmetry": 0.8, "isotope": "67Zn", "quadrupole_coupling_size_MHz": 11.3, "highest_NQR_line_MHz": 3.08}, "Ga": {"Vzz_1e21_V_per_m2": 8.05, "asymmetry": 0.42, "isotope": "69Ga", "quadrupole_coupling_size_MHz": 33.3, "highest_NQR_line_MHz": 17.1}}}, "ground_state": {"method": "r²SCAN", "program": "dft", "energy_above_hull_meV_per_atom": 67, "magnetic_order": "none"}, "notes_on_the_results": {"notes": ["At Pt, a coarser mesh of k-points changes the gradient by 7%.", "By Löwdin's projections in the DFT code, Pt's d orbitals hold 9.22 electrons, and dxy + dx²−y² − (dxz + dyz)/2 − dz² is +0.04, with z along the axis of Vzz. These counts move charge from anions to cations, so they compare only between sites with like neighbours, and to about 0.03 electron. A positive imbalance makes Vzz more positive, but uneven p orbitals, which aren't counted, often outweigh it.", "The gradient at Pt is what is left of large parts that cancel.", "At Zn1, Zn2, Zn3 and Ga, a coarser mesh of k-points may change the gradient by up to a quarter, or by 0.04 × 10²¹ V/m² where it is small.", "Where the asymmetry is near 1, Vzz's sign and axis say little.", "The remaining notes are on the crystal's structure and ground state.", "Another structure of this formula, one from Alexandria in space group P6_3/mmc, lies 65 meV per atom below the crystal."]}, "run_times": {"this_property": ["r²SCAN single point with electric field gradients (8 atoms, 3,600 k-points): 40 s on 16 vCPUs (Intel Xeon).", "r²SCAN single point with electric field gradients on a coarser k-mesh as a check (8 atoms, 1,536 k-points): 47 s on 4 vCPUs (Intel Xeon).", "r²SCAN single point (8 atoms, 768 k-points): 25 s on 16 vCPUs (Intel Xeon).", "Together these used 20 vCPU-minutes."]}}